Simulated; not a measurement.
{"formula": "Cs2TlIrF6", "space_group": "Fm-3m", "property": "relaxed structure and formation energy", "method": {"name": "r²SCAN", "program": "dft", "known_error": "On oxides and halides in our tests, it missed measured formation enthalpies by 0.07 eV per atom and volumes by 1% on average. Its competing phases and elements may have used any of our builds. Put on one zero, their energies agreed within 0.13 meV per atom in nine of ten, but about one magnetic run in fifty ended in another state."}, "notes": ["A learned potential took the relaxation's first steps, and DFT finished it. No distortion of lower symmetry was looked for, except any that an order of spins or orbitals brings, so the crystal may be unstable against one.", "The values with spin–orbit coupling rest on a further run, with no atom moved. All the others leave it out.", "The hull is built from a list of measured and predicted phases of these elements, in the same method. Most of those were relaxed by a learned potential and then loosely by DFT, which in a few left the potential's cell as it was.", "In our tests the cohesive energies of 22 transition metals missed by 0.4 eV per atom on average, and a compound carries its elements' errors in proportion.", "Without spin–orbit coupling, which lowers free atoms of Tl, Pb, Bi and Po, the cohesive energy is too high.", "The formation energy is relative to bcc Cs, hcp Tl, fcc Ir and F₂ molecules.", "Our list of phases has no other structure of this formula, so none was compared.", "In our tests on compounds of Rh, Ir, Pd, Pt or Au with oxygen or a halogen, the gap in r²SCAN was typically 30 to 50% narrower than HSE06's, which may itself be too wide.", "With spin–orbit coupling a gap in r²SCAN is usually too narrow, so it needn't be nearer the real one than the gap without."], "structure": {"cell": {"a": 9.285}, "sites": [["Cs", "8c", 0.25, 0.25, 0.25], ["Tl", "4a", 0, 0, 0], ["Ir", "4b", 0.5, 0.5, 0.5], ["F", "24e", 0.2825, 0, 0]], "relaxed_in": "r²SCAN", "before_relaxation": {"source": "a calculated one from the Alexandria database", "space_group": "Fm-3m", "cell": {"a": 9.43}, "sites": [["Cs", "8c", 0.25, 0.25, 0.25], ["Tl", "4a", 0, 0, 0], ["Ir", "4b", 0.5, 0.5, 0.5], ["F", "24e", 0.2829, 0, 0]]}}, "values": {"formation_energy_eV_per_atom": -2.303, "energy_above_hull_meV_per_atom": 22, "cohesive_energy_eV_per_atom": 3.89, "band_gap_eV": 2.69, "gap_is_direct": false, "least_direct_gap_eV": 2.73, "density_g_per_cm3": 6.44, "volume_Å3_per_atom": 20.01, "magnetic_order": "none", "formation_energy_with_spin_orbit_eV_per_atom": -2.295, "band_gap_with_spin_orbit_eV": 2.16, "least_direct_gap_with_spin_orbit_eV": 2.19, "dimensions_of_bonding": 3, "is_polar": false, "nearest_neighbours_Å": {"Ir–F": 2.02, "Tl–F": 2.62, "Cs–F": 3.3}, "neighbours": {"Cs": "12 F at 3.30 Å [CsF₁₂ cuboctahedron]", "Tl": "6 F at 2.62 Å [TlF₆ octahedron]", "Ir": "6 F at 2.02 Å [IrF₆ octahedron]", "F": "1 Ir at 2.02 Å, 1 Tl at 2.62 Å (Ir–F–Tl 180°) and 4 Cs at 3.30 Å"}, "lowest_mixture_of_other_formulas": [{"formula": "CsTlF3", "space_group": "R-3", "share_of_atoms": 0.5, "formation_energy_eV_per_atom": -2.446, "structure_is_from": "OQMD"}, {"formula": "Cs2IrF6", "space_group": "P-3m1", "share_of_atoms": 0.45, "formation_energy_eV_per_atom": -2.447, "structure_is_from": "the Materials Project"}, {"formula": "Ir", "share_of_atoms": 0.05}], "energy_above_that_mixture_meV_per_atom": 22}, "notes_on_the_results": {"notes": ["Through its 6 F, Tl shares corners with 6 Ir. Through its 6 F, Ir shares corners with 6 Tl. That count leaves out Cs.", "No moments survive from a start with parallel spins.", "The band gap is indirect, from X to a point near k = (0.47, 0.47, 0.03). The least direct gap lies at a point near k = (0.48, 0.48, 0.02). Here k is in the reciprocal axes of the conventional cell."]}, "run_times": {"relaxation_and_ground_state": ["The learned potential PET-MAD, first guess at the structure, which DFT may not use (10 atoms): 16 s on 4 vCPUs (AMD EPYC).", "r²SCAN single point, 3 runs (10 atoms): from 10 s (4×4×4 k-mesh, spin-polarised) to 10 s (3×3×3 k-mesh) on 4 vCPUs (Intel Xeon), summing to 30 s.", "r²SCAN relaxation (10 atoms, 4×4×4 k-mesh, 5 steps): 11 s on 4 vCPUs (Intel Xeon).", "r²SCAN single point with band energies, 3 runs (10 atoms, 4×4×4 k-mesh): from 9 s (bands at 33 k-points) to 20 s (bands at 31 k-points) on 4 vCPUs (Intel Xeon), summing to 47 s.", "r²SCAN+SOC single point with band energies (10 atoms, 3×3×3 k-mesh, bands at 10 k-points): 10 s on 4 vCPUs (Intel Xeon).", "r²SCAN+SOC single point with band energies (10 atoms, 3×3×3 k-mesh, with a search for the band edges over many further k-points): 7 s on 16 vCPUs (Intel Xeon).", "Together these used 9.5 vCPU-minutes."]}}